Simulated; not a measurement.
{"series": "the dangling bond left at site 113 in a stack of SiO₂ on Si(001) (model 3), and in stacks of the same bonding, by the stack's biaxial strain", "what_changes": "the stack's biaxial strain", "about": "These values are gathered from the members' own records, and the series may have further members that aren't given here. A pair of members is compared in the methods that have both. The methods disagree on it if two put it in opposite orders, each by more than any stated margin, and it's otherwise too close to tell if one is within that margin. Signs are counted likewise. A percentage is null where the mean size is within the margin. Agreement between methods doesn't show that they're right.", "quantities": [{"quantity": "the level +1/0, in eV over the valence edge that each member names", "methods_and_checks": [{"for": ["-1.5%: a dangling bond on Si, backed by three O, 3.3 Å into the amorphous SiO₂ from interface 2, squeezed Si(001) under SiO₂ (at H113), from the valence edge of Si"], "about": "Plane-wave PAW DFT, with waves that fade out about a cutoff of 510 eV and end at 561, the one k-point (¼, ¼, ¼) and 0.01 eV of Gaussian smearing. The meta-GGA r²SCAN and the screened hybrid HSE06 each relaxed all the atoms, at a fixed lattice. Each cell is a periodic stack of 200 to 350 atoms or so, and a charge's images are corrected for in a model of layered dielectrics. Each charge has the lowest form that a search found near that site with the charge kept at the defect. Where a level lies outside the stack's gap, one of its charges is only metastable, and may lie several eV over a form that gives its carrier to the bands. A layer's band edges are calculated apart, in the same functional on a k-mesh, and lined up by the potential at its inner atoms. They are the bulk material's, and lack a thin layer's confinement, though a monolayer's are those of the lone sheet. A crystal's have r²SCAN's shift from spin–orbit coupling, which nothing else has, and a glass's lie in the tails of its bands. Against 10 measured levels of dangling bonds at Si and SiC under SiO₂, HSE06 was 0.58 eV off on average (28% of the gap). That failed our check, as it did no better between like cases than predicting no change. On Si its +1/0 levels were on average 0.31 eV too low (28%), and its 0/−1 levels 0.13 eV too high (12%). Against 46 measured levels of main-group defects in bulk crystals, placed in the middle of such stacks' channels, HSE06 gave a value for 43, and was 0.13 eV off on average (7% of the gap). That missed our marks, but beat predicting no change between like cases. Against 24 measured levels of transition metals placed likewise, HSE06 was 0.18 eV off on average (13% of the gap). That passed our check. Against 9 measured levels in insulators, which are less surely assigned, HSE06 gave a value for 7, and was 0.54 eV off on average (8% of the insulator's calculated gap), mostly too low. That missed our marks, but beat predicting no change between like cases. Against 36 measured valence offsets at insulators, HSE06 was 0.73 eV off on average (36% of their size), mostly too low. That missed our marks, but beat predicting no change between like cases. HSE06's isotropic hyperfine couplings were a median of 22% from 9 measured ones. That missed our marks, but beat predicting no change between like cases. On SiO₂ on squeezed Si(001): The disorder of so small a cell leaves a built-in field of about 0.5 V/nm in the film, in HSE06, which shifts its levels with depth."}, {"for": ["0%: a dangling bond on Si, backed by three O, 3.6 Å into the amorphous SiO₂ from interface 2, Si(001) under SiO₂ (at H113), from the valence edge of Si"], "about": "Plane-wave PAW DFT, with waves that fade out about a cutoff of 510 eV and end at 561, the one k-point (¼, ¼, ¼) and 0.01 eV of Gaussian smearing. The meta-GGA r²SCAN and the screened hybrid HSE06 each relaxed all the atoms, at a fixed lattice. Each cell is a periodic stack of 200 to 350 atoms or so, and a charge's images are corrected for in a model of layered dielectrics. Each charge has the lowest form that a search found near that site with the charge kept at the defect. Where a level lies outside the stack's gap, one of its charges is only metastable, and may lie several eV over a form that gives its carrier to the bands. A layer's band edges are calculated apart, in the same functional on a k-mesh, and lined up by the potential at its inner atoms. They are the bulk material's, and lack a thin layer's confinement, though a monolayer's are those of the lone sheet. A crystal's have r²SCAN's shift from spin–orbit coupling, which nothing else has, and a glass's lie in the tails of its bands. Against 10 measured levels of dangling bonds at Si and SiC under SiO₂, HSE06 was 0.58 eV off on average (28% of the gap). That failed our check, as it did no better between like cases than predicting no change. On Si its +1/0 levels were on average 0.31 eV too low (28%), and its 0/−1 levels 0.13 eV too high (12%). Against 46 measured levels of main-group defects in bulk crystals, placed in the middle of such stacks' channels, HSE06 gave a value for 43, and was 0.13 eV off on average (7% of the gap). That missed our marks, but beat predicting no change between like cases. Against 24 measured levels of transition metals placed likewise, HSE06 was 0.18 eV off on average (13% of the gap). That passed our check. Against 9 measured levels in insulators, which are less surely assigned, HSE06 gave a value for 7, and was 0.54 eV off on average (8% of the insulator's calculated gap), mostly too low. That missed our marks, but beat predicting no change between like cases. Against 36 measured valence offsets at insulators, HSE06 was 0.73 eV off on average (36% of their size), mostly too low. That missed our marks, but beat predicting no change between like cases. HSE06's isotropic hyperfine couplings were a median of 22% from 9 measured ones. That missed our marks, but beat predicting no change between like cases. On SiO₂ on Si(001) (model 3): The disorder of so small a cell leaves a built-in field of about 0.5 V/nm in the film, in HSE06, which shifts its levels with depth."}, {"for": ["+1.5%: a dangling bond on Si, backed by three O, 3.6 Å into the amorphous SiO₂ from interface 2, stretched Si(001) under SiO₂ (at H113), from the valence edge of Si"], "about": "Plane-wave PAW DFT, with waves that fade out about a cutoff of 510 eV and end at 561, the one k-point (¼, ¼, ¼) and 0.01 eV of Gaussian smearing. The meta-GGA r²SCAN and the screened hybrid HSE06 each relaxed all the atoms, at a fixed lattice. Each cell is a periodic stack of 200 to 350 atoms or so, and a charge's images are corrected for in a model of layered dielectrics. Each charge has the lowest form that a search found near that site with the charge kept at the defect. Where a level lies outside the stack's gap, one of its charges is only metastable, and may lie several eV over a form that gives its carrier to the bands. A layer's band edges are calculated apart, in the same functional on a k-mesh, and lined up by the potential at its inner atoms. They are the bulk material's, and lack a thin layer's confinement, though a monolayer's are those of the lone sheet. A crystal's have r²SCAN's shift from spin–orbit coupling, which nothing else has, and a glass's lie in the tails of its bands. Against 10 measured levels of dangling bonds at Si and SiC under SiO₂, HSE06 was 0.58 eV off on average (28% of the gap). That failed our check, as it did no better between like cases than predicting no change. On Si its +1/0 levels were on average 0.31 eV too low (28%), and its 0/−1 levels 0.13 eV too high (12%). Against 46 measured levels of main-group defects in bulk crystals, placed in the middle of such stacks' channels, HSE06 gave a value for 43, and was 0.13 eV off on average (7% of the gap). That missed our marks, but beat predicting no change between like cases. Against 24 measured levels of transition metals placed likewise, HSE06 was 0.18 eV off on average (13% of the gap). That passed our check. Against 9 measured levels in insulators, which are less surely assigned, HSE06 gave a value for 7, and was 0.54 eV off on average (8% of the insulator's calculated gap), mostly too low. That missed our marks, but beat predicting no change between like cases. Against 36 measured valence offsets at insulators, HSE06 was 0.73 eV off on average (36% of their size), mostly too low. That missed our marks, but beat predicting no change between like cases. HSE06's isotropic hyperfine couplings were a median of 22% from 9 measured ones. That missed our marks, but beat predicting no change between like cases. On SiO₂ on stretched Si(001): The disorder of so small a cell leaves a built-in field of about 0.5 V/nm in the film, in HSE06, which shifts its levels with depth."}], "members": [{"member": "-1.5%: a dangling bond on Si, backed by three O, 3.3 Å into the amorphous SiO₂ from interface 2, squeezed Si(001) under SiO₂ (at H113), from the valence edge of Si", "note": "In charge −1 the atoms ended in different forms in HSE06 and r²SCAN, so part of their difference is one of structure.", "HSE06": -0.01, "HISS": 0.19, "TASK": -0.27, "r²SCAN": -0.38}, {"member": "0%: a dangling bond on Si, backed by three O, 3.6 Å into the amorphous SiO₂ from interface 2, Si(001) under SiO₂ (at H113), from the valence edge of Si", "note": "In r²SCAN the search found a lower electronic state for charge −1, whose energy is given without a relaxation of its own. In charge 0 the atoms ended in different forms in HSE06 and r²SCAN, so part of their difference is one of structure.", "HSE06": 0.08, "HISS": 0.28, "TASK": -0.31, "r²SCAN": -0.27}, {"member": "+1.5%: a dangling bond on Si, backed by three O, 3.6 Å into the amorphous SiO₂ from interface 2, stretched Si(001) under SiO₂ (at H113), from the valence edge of Si", "note": "In r²SCAN the search found a lower electronic state for charge −1, whose energy is given without a relaxation of its own.", "HSE06": -0.01, "HISS": 0.17, "TASK": -0.41, "r²SCAN": -0.34}], "agreement": {"margin": 0.05, "HISS against HSE06": {"on_each_member's_sign": {"agree": 1, "disagree": 0, "too_close_to_tell": 2}, "on_each_pair's_order": {"agree": 2, "disagree": 0, "too_close_to_tell": 1}, "mean_difference": 0.193, "mean_absolute_difference_as_percent_of_the_mean_size": null, "mean_absolute_difference_in_changes_between_members_as_percent_of_their_mean_size": 22.2}, "TASK against HSE06": {"on_each_member's_sign": {"agree": 0, "disagree": 1, "too_close_to_tell": 2}, "on_each_pair's_order": {"agree": 1, "disagree": 0, "too_close_to_tell": 2}, "mean_difference": -0.35, "mean_absolute_difference_as_percent_of_the_mean_size": null, "mean_absolute_difference_in_changes_between_members_as_percent_of_their_mean_size": 155.6}, "r²SCAN against HSE06": {"on_each_member's_sign": {"agree": 0, "disagree": 1, "too_close_to_tell": 2}, "on_each_pair's_order": {"agree": 2, "disagree": 0, "too_close_to_tell": 1}, "mean_difference": -0.35, "mean_absolute_difference_as_percent_of_the_mean_size": null, "mean_absolute_difference_in_changes_between_members_as_percent_of_their_mean_size": 44.4}}}, {"quantity": "the level 0/−1, in eV over the valence edge that each member names", "methods_and_checks": [{"for": ["-1.5%: a dangling bond on Si, backed by three O, 3.3 Å into the amorphous SiO₂ from interface 2, squeezed Si(001) under SiO₂ (at H113), from the valence edge of Si"], "about": "Plane-wave PAW DFT, with waves that fade out about a cutoff of 510 eV and end at 561, the one k-point (¼, ¼, ¼) and 0.01 eV of Gaussian smearing. The meta-GGA r²SCAN and the screened hybrid HSE06 each relaxed all the atoms, at a fixed lattice. Each cell is a periodic stack of 200 to 350 atoms or so, and a charge's images are corrected for in a model of layered dielectrics. Each charge has the lowest form that a search found near that site with the charge kept at the defect. Where a level lies outside the stack's gap, one of its charges is only metastable, and may lie several eV over a form that gives its carrier to the bands. A layer's band edges are calculated apart, in the same functional on a k-mesh, and lined up by the potential at its inner atoms. They are the bulk material's, and lack a thin layer's confinement, though a monolayer's are those of the lone sheet. A crystal's have r²SCAN's shift from spin–orbit coupling, which nothing else has, and a glass's lie in the tails of its bands. Against 10 measured levels of dangling bonds at Si and SiC under SiO₂, HSE06 was 0.58 eV off on average (28% of the gap). That failed our check, as it did no better between like cases than predicting no change. On Si its +1/0 levels were on average 0.31 eV too low (28%), and its 0/−1 levels 0.13 eV too high (12%). Against 46 measured levels of main-group defects in bulk crystals, placed in the middle of such stacks' channels, HSE06 gave a value for 43, and was 0.13 eV off on average (7% of the gap). That missed our marks, but beat predicting no change between like cases. Against 24 measured levels of transition metals placed likewise, HSE06 was 0.18 eV off on average (13% of the gap). That passed our check. Against 9 measured levels in insulators, which are less surely assigned, HSE06 gave a value for 7, and was 0.54 eV off on average (8% of the insulator's calculated gap), mostly too low. That missed our marks, but beat predicting no change between like cases. Against 36 measured valence offsets at insulators, HSE06 was 0.73 eV off on average (36% of their size), mostly too low. That missed our marks, but beat predicting no change between like cases. HSE06's isotropic hyperfine couplings were a median of 22% from 9 measured ones. That missed our marks, but beat predicting no change between like cases. On SiO₂ on squeezed Si(001): The disorder of so small a cell leaves a built-in field of about 0.5 V/nm in the film, in HSE06, which shifts its levels with depth."}, {"for": ["0%: a dangling bond on Si, backed by three O, 3.6 Å into the amorphous SiO₂ from interface 2, Si(001) under SiO₂ (at H113), from the valence edge of Si"], "about": "Plane-wave PAW DFT, with waves that fade out about a cutoff of 510 eV and end at 561, the one k-point (¼, ¼, ¼) and 0.01 eV of Gaussian smearing. The meta-GGA r²SCAN and the screened hybrid HSE06 each relaxed all the atoms, at a fixed lattice. Each cell is a periodic stack of 200 to 350 atoms or so, and a charge's images are corrected for in a model of layered dielectrics. Each charge has the lowest form that a search found near that site with the charge kept at the defect. Where a level lies outside the stack's gap, one of its charges is only metastable, and may lie several eV over a form that gives its carrier to the bands. A layer's band edges are calculated apart, in the same functional on a k-mesh, and lined up by the potential at its inner atoms. They are the bulk material's, and lack a thin layer's confinement, though a monolayer's are those of the lone sheet. A crystal's have r²SCAN's shift from spin–orbit coupling, which nothing else has, and a glass's lie in the tails of its bands. Against 10 measured levels of dangling bonds at Si and SiC under SiO₂, HSE06 was 0.58 eV off on average (28% of the gap). That failed our check, as it did no better between like cases than predicting no change. On Si its +1/0 levels were on average 0.31 eV too low (28%), and its 0/−1 levels 0.13 eV too high (12%). Against 46 measured levels of main-group defects in bulk crystals, placed in the middle of such stacks' channels, HSE06 gave a value for 43, and was 0.13 eV off on average (7% of the gap). That missed our marks, but beat predicting no change between like cases. Against 24 measured levels of transition metals placed likewise, HSE06 was 0.18 eV off on average (13% of the gap). That passed our check. Against 9 measured levels in insulators, which are less surely assigned, HSE06 gave a value for 7, and was 0.54 eV off on average (8% of the insulator's calculated gap), mostly too low. That missed our marks, but beat predicting no change between like cases. Against 36 measured valence offsets at insulators, HSE06 was 0.73 eV off on average (36% of their size), mostly too low. That missed our marks, but beat predicting no change between like cases. HSE06's isotropic hyperfine couplings were a median of 22% from 9 measured ones. That missed our marks, but beat predicting no change between like cases. On SiO₂ on Si(001) (model 3): The disorder of so small a cell leaves a built-in field of about 0.5 V/nm in the film, in HSE06, which shifts its levels with depth."}, {"for": ["+1.5%: a dangling bond on Si, backed by three O, 3.6 Å into the amorphous SiO₂ from interface 2, stretched Si(001) under SiO₂ (at H113), from the valence edge of Si"], "about": "Plane-wave PAW DFT, with waves that fade out about a cutoff of 510 eV and end at 561, the one k-point (¼, ¼, ¼) and 0.01 eV of Gaussian smearing. The meta-GGA r²SCAN and the screened hybrid HSE06 each relaxed all the atoms, at a fixed lattice. Each cell is a periodic stack of 200 to 350 atoms or so, and a charge's images are corrected for in a model of layered dielectrics. Each charge has the lowest form that a search found near that site with the charge kept at the defect. Where a level lies outside the stack's gap, one of its charges is only metastable, and may lie several eV over a form that gives its carrier to the bands. A layer's band edges are calculated apart, in the same functional on a k-mesh, and lined up by the potential at its inner atoms. They are the bulk material's, and lack a thin layer's confinement, though a monolayer's are those of the lone sheet. A crystal's have r²SCAN's shift from spin–orbit coupling, which nothing else has, and a glass's lie in the tails of its bands. Against 10 measured levels of dangling bonds at Si and SiC under SiO₂, HSE06 was 0.58 eV off on average (28% of the gap). That failed our check, as it did no better between like cases than predicting no change. On Si its +1/0 levels were on average 0.31 eV too low (28%), and its 0/−1 levels 0.13 eV too high (12%). Against 46 measured levels of main-group defects in bulk crystals, placed in the middle of such stacks' channels, HSE06 gave a value for 43, and was 0.13 eV off on average (7% of the gap). That missed our marks, but beat predicting no change between like cases. Against 24 measured levels of transition metals placed likewise, HSE06 was 0.18 eV off on average (13% of the gap). That passed our check. Against 9 measured levels in insulators, which are less surely assigned, HSE06 gave a value for 7, and was 0.54 eV off on average (8% of the insulator's calculated gap), mostly too low. That missed our marks, but beat predicting no change between like cases. Against 36 measured valence offsets at insulators, HSE06 was 0.73 eV off on average (36% of their size), mostly too low. That missed our marks, but beat predicting no change between like cases. HSE06's isotropic hyperfine couplings were a median of 22% from 9 measured ones. That missed our marks, but beat predicting no change between like cases. On SiO₂ on stretched Si(001): The disorder of so small a cell leaves a built-in field of about 0.5 V/nm in the film, in HSE06, which shifts its levels with depth."}], "members": [{"member": "-1.5%: a dangling bond on Si, backed by three O, 3.3 Å into the amorphous SiO₂ from interface 2, squeezed Si(001) under SiO₂ (at H113), from the valence edge of Si", "note": "In charge −1 the atoms ended in different forms in HSE06 and r²SCAN, so part of their difference is one of structure.", "HSE06": 1.4, "HISS": 1.8, "TASK": 1.53, "r²SCAN": 1.44}, {"member": "0%: a dangling bond on Si, backed by three O, 3.6 Å into the amorphous SiO₂ from interface 2, Si(001) under SiO₂ (at H113), from the valence edge of Si", "note": "In r²SCAN the search found a lower electronic state for charge −1, whose energy is given without a relaxation of its own. In charge 0 the atoms ended in different forms in HSE06 and r²SCAN, so part of their difference is one of structure.", "TASK": 1.78}, {"member": "+1.5%: a dangling bond on Si, backed by three O, 3.6 Å into the amorphous SiO₂ from interface 2, stretched Si(001) under SiO₂ (at H113), from the valence edge of Si", "note": "In r²SCAN the search found a lower electronic state for charge −1, whose energy is given without a relaxation of its own.", "TASK": 1.63}]}, {"quantity": "the formation energy of charge +1, in eV, from the site with its H, with atoms exchanged with their elements and the Fermi level at the valence edge that each member names", "methods_and_checks": [{"for": ["-1.5%: a dangling bond on Si, backed by three O, 3.3 Å into the amorphous SiO₂ from interface 2, squeezed Si(001) under SiO₂ (at H113), from the valence edge of Si"], "about": "Plane-wave PAW DFT, with waves that fade out about a cutoff of 510 eV and end at 561, the one k-point (¼, ¼, ¼) and 0.01 eV of Gaussian smearing. The meta-GGA r²SCAN and the screened hybrid HSE06 each relaxed all the atoms, at a fixed lattice. Each cell is a periodic stack of 200 to 350 atoms or so, and a charge's images are corrected for in a model of layered dielectrics. Each charge has the lowest form that a search found near that site with the charge kept at the defect. Where a level lies outside the stack's gap, one of its charges is only metastable, and may lie several eV over a form that gives its carrier to the bands. A layer's band edges are calculated apart, in the same functional on a k-mesh, and lined up by the potential at its inner atoms. They are the bulk material's, and lack a thin layer's confinement, though a monolayer's are those of the lone sheet. A crystal's have r²SCAN's shift from spin–orbit coupling, which nothing else has, and a glass's lie in the tails of its bands. Against 10 measured levels of dangling bonds at Si and SiC under SiO₂, HSE06 was 0.58 eV off on average (28% of the gap). That failed our check, as it did no better between like cases than predicting no change. On Si its +1/0 levels were on average 0.31 eV too low (28%), and its 0/−1 levels 0.13 eV too high (12%). Against 46 measured levels of main-group defects in bulk crystals, placed in the middle of such stacks' channels, HSE06 gave a value for 43, and was 0.13 eV off on average (7% of the gap). That missed our marks, but beat predicting no change between like cases. Against 24 measured levels of transition metals placed likewise, HSE06 was 0.18 eV off on average (13% of the gap). That passed our check. Against 9 measured levels in insulators, which are less surely assigned, HSE06 gave a value for 7, and was 0.54 eV off on average (8% of the insulator's calculated gap), mostly too low. That missed our marks, but beat predicting no change between like cases. Against 36 measured valence offsets at insulators, HSE06 was 0.73 eV off on average (36% of their size), mostly too low. That missed our marks, but beat predicting no change between like cases. HSE06's isotropic hyperfine couplings were a median of 22% from 9 measured ones. That missed our marks, but beat predicting no change between like cases. On SiO₂ on squeezed Si(001): The disorder of so small a cell leaves a built-in field of about 0.5 V/nm in the film, in HSE06, which shifts its levels with depth."}, {"for": ["0%: a dangling bond on Si, backed by three O, 3.6 Å into the amorphous SiO₂ from interface 2, Si(001) under SiO₂ (at H113), from the valence edge of Si"], "about": "Plane-wave PAW DFT, with waves that fade out about a cutoff of 510 eV and end at 561, the one k-point (¼, ¼, ¼) and 0.01 eV of Gaussian smearing. The meta-GGA r²SCAN and the screened hybrid HSE06 each relaxed all the atoms, at a fixed lattice. Each cell is a periodic stack of 200 to 350 atoms or so, and a charge's images are corrected for in a model of layered dielectrics. Each charge has the lowest form that a search found near that site with the charge kept at the defect. Where a level lies outside the stack's gap, one of its charges is only metastable, and may lie several eV over a form that gives its carrier to the bands. A layer's band edges are calculated apart, in the same functional on a k-mesh, and lined up by the potential at its inner atoms. They are the bulk material's, and lack a thin layer's confinement, though a monolayer's are those of the lone sheet. A crystal's have r²SCAN's shift from spin–orbit coupling, which nothing else has, and a glass's lie in the tails of its bands. Against 10 measured levels of dangling bonds at Si and SiC under SiO₂, HSE06 was 0.58 eV off on average (28% of the gap). That failed our check, as it did no better between like cases than predicting no change. On Si its +1/0 levels were on average 0.31 eV too low (28%), and its 0/−1 levels 0.13 eV too high (12%). Against 46 measured levels of main-group defects in bulk crystals, placed in the middle of such stacks' channels, HSE06 gave a value for 43, and was 0.13 eV off on average (7% of the gap). That missed our marks, but beat predicting no change between like cases. Against 24 measured levels of transition metals placed likewise, HSE06 was 0.18 eV off on average (13% of the gap). That passed our check. Against 9 measured levels in insulators, which are less surely assigned, HSE06 gave a value for 7, and was 0.54 eV off on average (8% of the insulator's calculated gap), mostly too low. That missed our marks, but beat predicting no change between like cases. Against 36 measured valence offsets at insulators, HSE06 was 0.73 eV off on average (36% of their size), mostly too low. That missed our marks, but beat predicting no change between like cases. HSE06's isotropic hyperfine couplings were a median of 22% from 9 measured ones. That missed our marks, but beat predicting no change between like cases. On SiO₂ on Si(001) (model 3): The disorder of so small a cell leaves a built-in field of about 0.5 V/nm in the film, in HSE06, which shifts its levels with depth."}, {"for": ["+1.5%: a dangling bond on Si, backed by three O, 3.6 Å into the amorphous SiO₂ from interface 2, stretched Si(001) under SiO₂ (at H113), from the valence edge of Si"], "about": "Plane-wave PAW DFT, with waves that fade out about a cutoff of 510 eV and end at 561, the one k-point (¼, ¼, ¼) and 0.01 eV of Gaussian smearing. The meta-GGA r²SCAN and the screened hybrid HSE06 each relaxed all the atoms, at a fixed lattice. Each cell is a periodic stack of 200 to 350 atoms or so, and a charge's images are corrected for in a model of layered dielectrics. Each charge has the lowest form that a search found near that site with the charge kept at the defect. Where a level lies outside the stack's gap, one of its charges is only metastable, and may lie several eV over a form that gives its carrier to the bands. A layer's band edges are calculated apart, in the same functional on a k-mesh, and lined up by the potential at its inner atoms. They are the bulk material's, and lack a thin layer's confinement, though a monolayer's are those of the lone sheet. A crystal's have r²SCAN's shift from spin–orbit coupling, which nothing else has, and a glass's lie in the tails of its bands. Against 10 measured levels of dangling bonds at Si and SiC under SiO₂, HSE06 was 0.58 eV off on average (28% of the gap). That failed our check, as it did no better between like cases than predicting no change. On Si its +1/0 levels were on average 0.31 eV too low (28%), and its 0/−1 levels 0.13 eV too high (12%). Against 46 measured levels of main-group defects in bulk crystals, placed in the middle of such stacks' channels, HSE06 gave a value for 43, and was 0.13 eV off on average (7% of the gap). That missed our marks, but beat predicting no change between like cases. Against 24 measured levels of transition metals placed likewise, HSE06 was 0.18 eV off on average (13% of the gap). That passed our check. Against 9 measured levels in insulators, which are less surely assigned, HSE06 gave a value for 7, and was 0.54 eV off on average (8% of the insulator's calculated gap), mostly too low. That missed our marks, but beat predicting no change between like cases. Against 36 measured valence offsets at insulators, HSE06 was 0.73 eV off on average (36% of their size), mostly too low. That missed our marks, but beat predicting no change between like cases. HSE06's isotropic hyperfine couplings were a median of 22% from 9 measured ones. That missed our marks, but beat predicting no change between like cases. On SiO₂ on stretched Si(001): The disorder of so small a cell leaves a built-in field of about 0.5 V/nm in the film, in HSE06, which shifts its levels with depth."}], "members": [{"member": "-1.5%: a dangling bond on Si, backed by three O, 3.3 Å into the amorphous SiO₂ from interface 2, squeezed Si(001) under SiO₂ (at H113), from the valence edge of Si", "note": "In charge −1 the atoms ended in different forms in HSE06 and r²SCAN, so part of their difference is one of structure.", "HSE06": 1.98, "HISS": 1.87, "r²SCAN": 2.25}, {"member": "0%: a dangling bond on Si, backed by three O, 3.6 Å into the amorphous SiO₂ from interface 2, Si(001) under SiO₂ (at H113), from the valence edge of Si", "note": "In r²SCAN the search found a lower electronic state for charge −1, whose energy is given without a relaxation of its own. In charge 0 the atoms ended in different forms in HSE06 and r²SCAN, so part of their difference is one of structure.", "HSE06": 1.89, "HISS": 1.76, "r²SCAN": 2.15}, {"member": "+1.5%: a dangling bond on Si, backed by three O, 3.6 Å into the amorphous SiO₂ from interface 2, stretched Si(001) under SiO₂ (at H113), from the valence edge of Si", "note": "In r²SCAN the search found a lower electronic state for charge −1, whose energy is given without a relaxation of its own.", "HSE06": 1.97, "r²SCAN": 2.23}]}, {"quantity": "the formation energy of charge 0, in eV, from the site with its H, with atoms exchanged with their elements", "methods_and_checks": [{"for": ["-1.5%: a dangling bond on Si, backed by three O, 3.3 Å into the amorphous SiO₂ from interface 2, squeezed Si(001) under SiO₂ (at H113), from the valence edge of Si"], "about": "Plane-wave PAW DFT, with waves that fade out about a cutoff of 510 eV and end at 561, the one k-point (¼, ¼, ¼) and 0.01 eV of Gaussian smearing. The meta-GGA r²SCAN and the screened hybrid HSE06 each relaxed all the atoms, at a fixed lattice. Each cell is a periodic stack of 200 to 350 atoms or so, and a charge's images are corrected for in a model of layered dielectrics. Each charge has the lowest form that a search found near that site with the charge kept at the defect. Where a level lies outside the stack's gap, one of its charges is only metastable, and may lie several eV over a form that gives its carrier to the bands. A layer's band edges are calculated apart, in the same functional on a k-mesh, and lined up by the potential at its inner atoms. They are the bulk material's, and lack a thin layer's confinement, though a monolayer's are those of the lone sheet. A crystal's have r²SCAN's shift from spin–orbit coupling, which nothing else has, and a glass's lie in the tails of its bands. Against 10 measured levels of dangling bonds at Si and SiC under SiO₂, HSE06 was 0.58 eV off on average (28% of the gap). That failed our check, as it did no better between like cases than predicting no change. On Si its +1/0 levels were on average 0.31 eV too low (28%), and its 0/−1 levels 0.13 eV too high (12%). Against 46 measured levels of main-group defects in bulk crystals, placed in the middle of such stacks' channels, HSE06 gave a value for 43, and was 0.13 eV off on average (7% of the gap). That missed our marks, but beat predicting no change between like cases. Against 24 measured levels of transition metals placed likewise, HSE06 was 0.18 eV off on average (13% of the gap). That passed our check. Against 9 measured levels in insulators, which are less surely assigned, HSE06 gave a value for 7, and was 0.54 eV off on average (8% of the insulator's calculated gap), mostly too low. That missed our marks, but beat predicting no change between like cases. Against 36 measured valence offsets at insulators, HSE06 was 0.73 eV off on average (36% of their size), mostly too low. That missed our marks, but beat predicting no change between like cases. HSE06's isotropic hyperfine couplings were a median of 22% from 9 measured ones. That missed our marks, but beat predicting no change between like cases. On SiO₂ on squeezed Si(001): The disorder of so small a cell leaves a built-in field of about 0.5 V/nm in the film, in HSE06, which shifts its levels with depth."}, {"for": ["0%: a dangling bond on Si, backed by three O, 3.6 Å into the amorphous SiO₂ from interface 2, Si(001) under SiO₂ (at H113), from the valence edge of Si"], "about": "Plane-wave PAW DFT, with waves that fade out about a cutoff of 510 eV and end at 561, the one k-point (¼, ¼, ¼) and 0.01 eV of Gaussian smearing. The meta-GGA r²SCAN and the screened hybrid HSE06 each relaxed all the atoms, at a fixed lattice. Each cell is a periodic stack of 200 to 350 atoms or so, and a charge's images are corrected for in a model of layered dielectrics. Each charge has the lowest form that a search found near that site with the charge kept at the defect. Where a level lies outside the stack's gap, one of its charges is only metastable, and may lie several eV over a form that gives its carrier to the bands. A layer's band edges are calculated apart, in the same functional on a k-mesh, and lined up by the potential at its inner atoms. They are the bulk material's, and lack a thin layer's confinement, though a monolayer's are those of the lone sheet. A crystal's have r²SCAN's shift from spin–orbit coupling, which nothing else has, and a glass's lie in the tails of its bands. Against 10 measured levels of dangling bonds at Si and SiC under SiO₂, HSE06 was 0.58 eV off on average (28% of the gap). That failed our check, as it did no better between like cases than predicting no change. On Si its +1/0 levels were on average 0.31 eV too low (28%), and its 0/−1 levels 0.13 eV too high (12%). Against 46 measured levels of main-group defects in bulk crystals, placed in the middle of such stacks' channels, HSE06 gave a value for 43, and was 0.13 eV off on average (7% of the gap). That missed our marks, but beat predicting no change between like cases. Against 24 measured levels of transition metals placed likewise, HSE06 was 0.18 eV off on average (13% of the gap). That passed our check. Against 9 measured levels in insulators, which are less surely assigned, HSE06 gave a value for 7, and was 0.54 eV off on average (8% of the insulator's calculated gap), mostly too low. That missed our marks, but beat predicting no change between like cases. Against 36 measured valence offsets at insulators, HSE06 was 0.73 eV off on average (36% of their size), mostly too low. That missed our marks, but beat predicting no change between like cases. HSE06's isotropic hyperfine couplings were a median of 22% from 9 measured ones. That missed our marks, but beat predicting no change between like cases. On SiO₂ on Si(001) (model 3): The disorder of so small a cell leaves a built-in field of about 0.5 V/nm in the film, in HSE06, which shifts its levels with depth."}, {"for": ["+1.5%: a dangling bond on Si, backed by three O, 3.6 Å into the amorphous SiO₂ from interface 2, stretched Si(001) under SiO₂ (at H113), from the valence edge of Si"], "about": "Plane-wave PAW DFT, with waves that fade out about a cutoff of 510 eV and end at 561, the one k-point (¼, ¼, ¼) and 0.01 eV of Gaussian smearing. The meta-GGA r²SCAN and the screened hybrid HSE06 each relaxed all the atoms, at a fixed lattice. Each cell is a periodic stack of 200 to 350 atoms or so, and a charge's images are corrected for in a model of layered dielectrics. Each charge has the lowest form that a search found near that site with the charge kept at the defect. Where a level lies outside the stack's gap, one of its charges is only metastable, and may lie several eV over a form that gives its carrier to the bands. A layer's band edges are calculated apart, in the same functional on a k-mesh, and lined up by the potential at its inner atoms. They are the bulk material's, and lack a thin layer's confinement, though a monolayer's are those of the lone sheet. A crystal's have r²SCAN's shift from spin–orbit coupling, which nothing else has, and a glass's lie in the tails of its bands. Against 10 measured levels of dangling bonds at Si and SiC under SiO₂, HSE06 was 0.58 eV off on average (28% of the gap). That failed our check, as it did no better between like cases than predicting no change. On Si its +1/0 levels were on average 0.31 eV too low (28%), and its 0/−1 levels 0.13 eV too high (12%). Against 46 measured levels of main-group defects in bulk crystals, placed in the middle of such stacks' channels, HSE06 gave a value for 43, and was 0.13 eV off on average (7% of the gap). That missed our marks, but beat predicting no change between like cases. Against 24 measured levels of transition metals placed likewise, HSE06 was 0.18 eV off on average (13% of the gap). That passed our check. Against 9 measured levels in insulators, which are less surely assigned, HSE06 gave a value for 7, and was 0.54 eV off on average (8% of the insulator's calculated gap), mostly too low. That missed our marks, but beat predicting no change between like cases. Against 36 measured valence offsets at insulators, HSE06 was 0.73 eV off on average (36% of their size), mostly too low. That missed our marks, but beat predicting no change between like cases. HSE06's isotropic hyperfine couplings were a median of 22% from 9 measured ones. That missed our marks, but beat predicting no change between like cases. On SiO₂ on stretched Si(001): The disorder of so small a cell leaves a built-in field of about 0.5 V/nm in the film, in HSE06, which shifts its levels with depth."}], "members": [{"member": "-1.5%: a dangling bond on Si, backed by three O, 3.3 Å into the amorphous SiO₂ from interface 2, squeezed Si(001) under SiO₂ (at H113), from the valence edge of Si", "note": "In charge −1 the atoms ended in different forms in HSE06 and r²SCAN, so part of their difference is one of structure.", "HSE06": 1.97, "HISS": 2.06, "r²SCAN": 1.87}, {"member": "0%: a dangling bond on Si, backed by three O, 3.6 Å into the amorphous SiO₂ from interface 2, Si(001) under SiO₂ (at H113), from the valence edge of Si", "note": "In r²SCAN the search found a lower electronic state for charge −1, whose energy is given without a relaxation of its own. In charge 0 the atoms ended in different forms in HSE06 and r²SCAN, so part of their difference is one of structure.", "HSE06": 1.97, "HISS": 2.04, "r²SCAN": 1.88}, {"member": "+1.5%: a dangling bond on Si, backed by three O, 3.6 Å into the amorphous SiO₂ from interface 2, stretched Si(001) under SiO₂ (at H113), from the valence edge of Si", "note": "In r²SCAN the search found a lower electronic state for charge −1, whose energy is given without a relaxation of its own.", "HSE06": 1.96, "HISS": 2.03, "r²SCAN": 1.89}], "agreement": {"margin": 0.05, "all methods": {"on_each_member's_sign": {"agree": 3, "disagree": 0}, "on_each_pair's_order": {"agree": 0, "disagree": 0, "too_close_to_tell": 3}}, "HISS against HSE06": {"on_each_member's_sign": {"agree": 3, "disagree": 0}, "on_each_pair's_order": {"agree": 0, "disagree": 0, "too_close_to_tell": 3}, "mean_difference": 0.0767, "mean_absolute_difference_as_percent_of_the_mean_size": 3.9, "mean_absolute_difference_in_changes_between_members_as_percent_of_their_mean_size": null}, "r²SCAN against HSE06": {"on_each_member's_sign": {"agree": 3, "disagree": 0}, "on_each_pair's_order": {"agree": 0, "disagree": 0, "too_close_to_tell": 3}, "mean_difference": -0.0867, "mean_absolute_difference_as_percent_of_the_mean_size": 4.4, "mean_absolute_difference_in_changes_between_members_as_percent_of_their_mean_size": null}}}, {"quantity": "the formation energy of charge −1, in eV, from the site with its H, with atoms exchanged with their elements and the Fermi level at the valence edge that each member names", "methods_and_checks": [{"for": ["-1.5%: a dangling bond on Si, backed by three O, 3.3 Å into the amorphous SiO₂ from interface 2, squeezed Si(001) under SiO₂ (at H113), from the valence edge of Si"], "about": "Plane-wave PAW DFT, with waves that fade out about a cutoff of 510 eV and end at 561, the one k-point (¼, ¼, ¼) and 0.01 eV of Gaussian smearing. The meta-GGA r²SCAN and the screened hybrid HSE06 each relaxed all the atoms, at a fixed lattice. Each cell is a periodic stack of 200 to 350 atoms or so, and a charge's images are corrected for in a model of layered dielectrics. Each charge has the lowest form that a search found near that site with the charge kept at the defect. Where a level lies outside the stack's gap, one of its charges is only metastable, and may lie several eV over a form that gives its carrier to the bands. A layer's band edges are calculated apart, in the same functional on a k-mesh, and lined up by the potential at its inner atoms. They are the bulk material's, and lack a thin layer's confinement, though a monolayer's are those of the lone sheet. A crystal's have r²SCAN's shift from spin–orbit coupling, which nothing else has, and a glass's lie in the tails of its bands. Against 10 measured levels of dangling bonds at Si and SiC under SiO₂, HSE06 was 0.58 eV off on average (28% of the gap). That failed our check, as it did no better between like cases than predicting no change. On Si its +1/0 levels were on average 0.31 eV too low (28%), and its 0/−1 levels 0.13 eV too high (12%). Against 46 measured levels of main-group defects in bulk crystals, placed in the middle of such stacks' channels, HSE06 gave a value for 43, and was 0.13 eV off on average (7% of the gap). That missed our marks, but beat predicting no change between like cases. Against 24 measured levels of transition metals placed likewise, HSE06 was 0.18 eV off on average (13% of the gap). That passed our check. Against 9 measured levels in insulators, which are less surely assigned, HSE06 gave a value for 7, and was 0.54 eV off on average (8% of the insulator's calculated gap), mostly too low. That missed our marks, but beat predicting no change between like cases. Against 36 measured valence offsets at insulators, HSE06 was 0.73 eV off on average (36% of their size), mostly too low. That missed our marks, but beat predicting no change between like cases. HSE06's isotropic hyperfine couplings were a median of 22% from 9 measured ones. That missed our marks, but beat predicting no change between like cases. On SiO₂ on squeezed Si(001): The disorder of so small a cell leaves a built-in field of about 0.5 V/nm in the film, in HSE06, which shifts its levels with depth."}, {"for": ["0%: a dangling bond on Si, backed by three O, 3.6 Å into the amorphous SiO₂ from interface 2, Si(001) under SiO₂ (at H113), from the valence edge of Si"], "about": "Plane-wave PAW DFT, with waves that fade out about a cutoff of 510 eV and end at 561, the one k-point (¼, ¼, ¼) and 0.01 eV of Gaussian smearing. The meta-GGA r²SCAN and the screened hybrid HSE06 each relaxed all the atoms, at a fixed lattice. Each cell is a periodic stack of 200 to 350 atoms or so, and a charge's images are corrected for in a model of layered dielectrics. Each charge has the lowest form that a search found near that site with the charge kept at the defect. Where a level lies outside the stack's gap, one of its charges is only metastable, and may lie several eV over a form that gives its carrier to the bands. A layer's band edges are calculated apart, in the same functional on a k-mesh, and lined up by the potential at its inner atoms. They are the bulk material's, and lack a thin layer's confinement, though a monolayer's are those of the lone sheet. A crystal's have r²SCAN's shift from spin–orbit coupling, which nothing else has, and a glass's lie in the tails of its bands. Against 10 measured levels of dangling bonds at Si and SiC under SiO₂, HSE06 was 0.58 eV off on average (28% of the gap). That failed our check, as it did no better between like cases than predicting no change. On Si its +1/0 levels were on average 0.31 eV too low (28%), and its 0/−1 levels 0.13 eV too high (12%). Against 46 measured levels of main-group defects in bulk crystals, placed in the middle of such stacks' channels, HSE06 gave a value for 43, and was 0.13 eV off on average (7% of the gap). That missed our marks, but beat predicting no change between like cases. Against 24 measured levels of transition metals placed likewise, HSE06 was 0.18 eV off on average (13% of the gap). That passed our check. Against 9 measured levels in insulators, which are less surely assigned, HSE06 gave a value for 7, and was 0.54 eV off on average (8% of the insulator's calculated gap), mostly too low. That missed our marks, but beat predicting no change between like cases. Against 36 measured valence offsets at insulators, HSE06 was 0.73 eV off on average (36% of their size), mostly too low. That missed our marks, but beat predicting no change between like cases. HSE06's isotropic hyperfine couplings were a median of 22% from 9 measured ones. That missed our marks, but beat predicting no change between like cases. On SiO₂ on Si(001) (model 3): The disorder of so small a cell leaves a built-in field of about 0.5 V/nm in the film, in HSE06, which shifts its levels with depth."}, {"for": ["+1.5%: a dangling bond on Si, backed by three O, 3.6 Å into the amorphous SiO₂ from interface 2, stretched Si(001) under SiO₂ (at H113), from the valence edge of Si"], "about": "Plane-wave PAW DFT, with waves that fade out about a cutoff of 510 eV and end at 561, the one k-point (¼, ¼, ¼) and 0.01 eV of Gaussian smearing. The meta-GGA r²SCAN and the screened hybrid HSE06 each relaxed all the atoms, at a fixed lattice. Each cell is a periodic stack of 200 to 350 atoms or so, and a charge's images are corrected for in a model of layered dielectrics. Each charge has the lowest form that a search found near that site with the charge kept at the defect. Where a level lies outside the stack's gap, one of its charges is only metastable, and may lie several eV over a form that gives its carrier to the bands. A layer's band edges are calculated apart, in the same functional on a k-mesh, and lined up by the potential at its inner atoms. They are the bulk material's, and lack a thin layer's confinement, though a monolayer's are those of the lone sheet. A crystal's have r²SCAN's shift from spin–orbit coupling, which nothing else has, and a glass's lie in the tails of its bands. Against 10 measured levels of dangling bonds at Si and SiC under SiO₂, HSE06 was 0.58 eV off on average (28% of the gap). That failed our check, as it did no better between like cases than predicting no change. On Si its +1/0 levels were on average 0.31 eV too low (28%), and its 0/−1 levels 0.13 eV too high (12%). Against 46 measured levels of main-group defects in bulk crystals, placed in the middle of such stacks' channels, HSE06 gave a value for 43, and was 0.13 eV off on average (7% of the gap). That missed our marks, but beat predicting no change between like cases. Against 24 measured levels of transition metals placed likewise, HSE06 was 0.18 eV off on average (13% of the gap). That passed our check. Against 9 measured levels in insulators, which are less surely assigned, HSE06 gave a value for 7, and was 0.54 eV off on average (8% of the insulator's calculated gap), mostly too low. That missed our marks, but beat predicting no change between like cases. Against 36 measured valence offsets at insulators, HSE06 was 0.73 eV off on average (36% of their size), mostly too low. That missed our marks, but beat predicting no change between like cases. HSE06's isotropic hyperfine couplings were a median of 22% from 9 measured ones. That missed our marks, but beat predicting no change between like cases. On SiO₂ on stretched Si(001): The disorder of so small a cell leaves a built-in field of about 0.5 V/nm in the film, in HSE06, which shifts its levels with depth."}], "members": [{"member": "-1.5%: a dangling bond on Si, backed by three O, 3.3 Å into the amorphous SiO₂ from interface 2, squeezed Si(001) under SiO₂ (at H113), from the valence edge of Si", "note": "In charge −1 the atoms ended in different forms in HSE06 and r²SCAN, so part of their difference is one of structure.", "HSE06": 3.36, "HISS": 3.86, "r²SCAN": 3.31}, {"member": "0%: a dangling bond on Si, backed by three O, 3.6 Å into the amorphous SiO₂ from interface 2, Si(001) under SiO₂ (at H113), from the valence edge of Si", "note": "In r²SCAN the search found a lower electronic state for charge −1, whose energy is given without a relaxation of its own. In charge 0 the atoms ended in different forms in HSE06 and r²SCAN, so part of their difference is one of structure.", "HSE06": 3.82, "HISS": 4.31}, {"member": "+1.5%: a dangling bond on Si, backed by three O, 3.6 Å into the amorphous SiO₂ from interface 2, stretched Si(001) under SiO₂ (at H113), from the valence edge of Si", "note": "In r²SCAN the search found a lower electronic state for charge −1, whose energy is given without a relaxation of its own.", "HSE06": 3.7, "HISS": 4.19}]}]}